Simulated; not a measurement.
{"material": "amorphous Ta₀.₇Y₀.₃O₂.₂ on 4H-SiC", "family": "amorphous insulators on GaN and silicon carbide", "design": {"channel": "4H-SiC", "host": "Ta", "guest": "Y", "share": 0.3, "nitrogen": 0}, "what": "one periodic stack of amorphous Ta₀.₇Y₀.₃O₂.₂ and 4H-SiC(0001), with two interfaces", "formula": "Ta21Y9C120H24O78Si120", "method": "Quenched from the melt with the learned potential PET-MAD, and partly relaxed in r²SCAN with the channel's inner planes held. The barriers use this stack's line-up, HSE06 edges for the channel, and dielectric-dependent PBE0 edges for the vibrating glass. The channel is two mirrored halves, whose backs are capped with hydrogen and face each other across a gap.", "check_against_measurements": {"summary": "Barriers for holes were compared with 18 photoemission values from three groups, mostly of simple oxides on GaN. A change of insulator within one group's values was 0.63 eV off, against 1.03 eV for predicting no change, but among the metal oxides alone it was hardly better than predicting no change. Barriers for electrons failed the same check (1.6 eV off, no better than no change), and oxynitrides, the interface's own dipole and the other properties are unchecked.", "properties": {"barrier for holes": {"bar": "missed, with an error in a change of 0.63 eV, where 0.5 was allowed and predicting no change gives 1.03", "least_change_taken_as_resolved": "0.65 eV"}}, "failed": {"barrier for electrons": "an error in a change of 1.63 eV, against a bar of 0.50 and 1.60 for predicting no change"}}, "known_limit": "Against 12 measured cases on GaN and SiC, ten of this method's conduction edges were within about 0.8 eV, as often high as low. MgO's was about 3 eV too low, and that of an oxide of Al and Ti 1.5 eV too high. So a change in the barrier for electrons between insulators was no better than predicting none.", "caveats": ["By our own rule, a cell is partly crystallised if its cations' strongest Bragg peak is over half a perfect crystal's. Glassy ones have 0.15 to 0.4 of it, and some lie between.", "The hybrid's gaps of these glasses can miss those of real films by about 2 eV either way. Silica's is 9.9 eV against a measured 8.9 (Afanas'ev and Stesmans, 2000), and MgO's barriers on GaN are 2.3 eV for holes and 0.1 for electrons, against a measured 1.2 and 2.8 (Supardan and colleagues, 2019)."], "quench_ps": 13.8, "partly_crystallised": false, "strongest_bragg_peak_of_the_cations": 0.291, "barriers_ev": {"electrons": 0.436, "holes": 2.286}, "r2scan_gap_at_one_k_point_ev": 2.206, "largest_force_left_ev_angstrom": 0.127, "structure_from_learned_potential": {"lattice_angstrom": [[9.228, 5.328, 0.0], [-9.228, 5.328, 0.0], [0.0, 0.0, 45.109]], "sites_fractional": [["Si", 0.0004, 0.5029, 0.6089], ["Si", 0.1657, 0.8336, 0.6071], ["Si", 0.0031, 0.0045, 0.6065], ["Si", 0.164, 0.334, 0.6078], ["Si", 0.332, 0.6665, 0.6088], ["Si", 0.3282, 0.1695, 0.6055], ["Si", 0.4985, 0.5063, 0.6082], ["Si", 0.6727, 0.8402, 0.6093], ["Si", 0.4968, 0.0098, 0.6088], ["Si", 0.6625, 0.3373, 0.6089], ["Si", 0.8384, 0.6741, 0.6082], ["Si", 0.8319, 0.1681, 0.6088], ["C", 0.1669, 0.6671, 0.5939], ["C", 0.3308, 0.0021, 0.5934], ["C", 0.1656, 0.1707, 0.5922], ["C", 0.3325, 0.5027, 0.5936], ["C", 0.5011, 0.8392, 0.5964], ["C", 0.4987, 0.3381, 0.5939], ["C", 0.6691, 0.6717, 0.5948], ["C", 0.8338, 0.0034, 0.5936], ["C", 0.665, 0.1716, 0.5946], ["C", 0.8321, 0.5027, 0.5951], ["C", 0.0015, 0.8357, 0.5929], ["C", 0.9976, 0.3357, 0.5943], ["Si", 0.1666, 0.6661, 0.552], ["Si", 0.3329, 0.9999, 0.5516], ["Si", 0.1664, 0.1675, 0.5512], ["Si", 0.3331, 0.5004, 0.552], ["Si", 0.5004, 0.8346, 0.5528], ["Si", 0.5001, 0.3345, 0.5519], ["Si", 0.6673, 0.6679, 0.5523], ["Si", 0.833, 0.0005, 0.552], ["Si", 0.6664, 0.1676, 0.5523], ["Si", 0.833, 0.5001, 0.5524], ["Si", 0.0, 0.8333, 0.5515], ["Si", 0.9994, 0.3338, 0.5523], ["C", 0.1667, 0.5, 0.5379], ["C", 0.3333, 0.8333, 0.5379], ["C", 0.1667, 1.0, 0.5379], ["C", 0.3333, 0.3333, 0.5379], ["C", 0.5, 0.6667, 0.5379], ["C", 0.5, 0.1667, 0.5379], ["C", 0.6667, 0.5, 0.5379], ["C", 0.8333, 0.8333, 0.5379], ["C", 0.6667, 1.0, 0.5379], ["C", 0.8333, 0.3333, 0.5379], ["C", 0.0, 0.6667, 0.5379], ["C", 0.0, 0.1667, 0.5379], ["Si", 0.1667, 0.5, 0.4959], ["Si", 0.3333, 0.8333, 0.4959], ["Si", 0.1667, 1.0, 0.4959], ["Si", 0.3333, 0.3333, 0.4959], ["Si", 0.5, 0.6667, 0.4959], ["Si", 0.5, 0.1667, 0.4959], ["Si", 0.6667, 0.5, 0.4959], ["Si", 0.8333, 0.8333, 0.4959], ["Si", 0.6667, 1.0, 0.4959], ["Si", 0.8333, 0.3333, 0.4959], ["Si", 0.0, 0.6667, 0.4959], ["Si", 0.0, 0.1667, 0.4959], ["C", 0.1667, 0.6667, 0.4819], ["C", 0.3333, 0.0, 0.4819], ["C", 0.1667, 0.1667, 0.4819], ["C", 0.3333, 0.5, 0.4819], ["C", 0.5, 0.8333, 0.4819], ["C", 0.5, 0.3333, 0.4819], ["C", 0.6667, 0.6667, 0.4819], ["C", 0.8333, 0.0, 0.4819], ["C", 0.6667, 0.1667, 0.4819], ["C", 0.8333, 0.5, 0.4819], ["C", 0.0, 0.8333, 0.4819], ["C", 0.0, 0.3333, 0.4819], ["Si", 0.1667, 0.6667, 0.44], ["Si", 0.3333, 0.0, 0.44], ["Si", 0.1667, 0.1667, 0.44], ["Si", 0.3333, 0.5, 0.44], ["Si", 0.5, 0.8333, 0.44], ["Si", 0.5, 0.3333, 0.44], ["Si", 0.6667, 0.6667, 0.44], ["Si", 0.8333, 0.0, 0.44], ["Si", 0.6667, 0.1667, 0.44], ["Si", 0.8333, 0.5, 0.44], ["Si", 0.0, 0.8333, 0.44], ["Si", 0.0, 0.3333, 0.44], ["C", 1.0, 0.5, 0.4262], ["C", 0.1667, 0.8333, 0.4262], ["C", 0.0, 0.0, 0.4262], ["C", 0.1667, 0.3333, 0.4262], ["C", 0.3333, 0.6667, 0.4262], ["C", 0.3333, 0.1667, 0.4262], ["C", 0.5, 0.5, 0.4262], ["C", 0.6667, 0.8333, 0.4262], ["C", 0.5, 1.0, 0.4262], ["C", 0.6667, 0.3333, 0.4262], ["C", 0.8333, 0.6667, 0.4262], ["C", 0.8333, 0.1667, 0.4262], ["Si", 1.0, 0.5, 0.3842], ["Si", 0.1667, 0.8333, 0.3842], ["Si", 0.0, 0.0, 0.3842], ["Si", 0.1667, 0.3333, 0.3842], ["Si", 0.3333, 0.6667, 0.3842], ["Si", 0.3333, 0.1667, 0.3842], ["Si", 0.5, 0.5, 0.3842], ["Si", 0.6667, 0.8333, 0.3842], ["Si", 0.5, 1.0, 0.3842], ["Si", 0.6667, 0.3333, 0.3842], ["Si", 0.8333, 0.6667, 0.3842], ["Si", 0.8333, 0.1667, 0.3842], ["C", 0.1667, 0.6667, 0.3703], ["C", 0.3333, 0.0, 0.3703], ["C", 0.1667, 0.1667, 0.3703], ["C", 0.3333, 0.5, 0.3703], ["C", 0.5, 0.8333, 0.3703], ["C", 0.5, 0.3333, 0.3703], ["C", 0.6667, 0.6667, 0.3703], ["C", 0.8333, 0.0, 0.3703], ["C", 0.6667, 0.1667, 0.3703], ["C", 0.8333, 0.5, 0.3703], ["C", 0.0, 0.8333, 0.3703], ["C", 0.0, 0.3333, 0.3703], ["H", 0.1667, 0.6667, 0.3465], ["H", 0.3333, 0.0, 0.3465], ["H", 0.1667, 0.1667, 0.3465], ["H", 0.3333, 0.5, 0.3465], ["H", 0.5, 0.8333, 0.3465], ["H", 0.5, 0.3333, 0.3465], ["H", 0.6667, 0.6667, 0.3465], ["H", 0.8333, 0.0, 0.3465], ["H", 0.6667, 0.1667, 0.3465], ["H", 0.8333, 0.5, 0.3465], ["H", 0.0, 0.8333, 0.3465], ["H", 0.0, 0.3333, 0.3465], ["Si", 0.004, 0.504, 0.0003], ["Si", 0.1709, 0.8418, 0.9989], ["Si", 0.9977, 0.9978, 0.0002], ["Si", 0.1668, 0.3367, 0.9985], ["Si", 0.3347, 0.6679, 0.0013], ["Si", 0.3431, 0.1717, 0.9979], ["Si", 0.5007, 0.5041, 0.0011], ["Si", 0.6673, 0.8328, 0.002], ["Si", 0.5053, 0.003, 0.0009], ["Si", 0.6699, 0.3353, 0.0004], ["Si", 0.8337, 0.6688, 0.002], ["Si", 0.8345, 0.1661, 0.0001], ["C", 0.1696, 0.6727, 0.0136], ["C", 0.3381, 0.0043, 0.0134], ["C", 0.1699, 0.168, 0.0113], ["C", 0.3321, 0.5002, 0.0145], ["C", 0.501, 0.8343, 0.0145], ["C", 0.5033, 0.3375, 0.0137], ["C", 0.6672, 0.6678, 0.0155], ["C", 0.8338, 0.0004, 0.0148], ["C", 0.6702, 0.169, 0.0145], ["C", 0.8362, 0.5021, 0.0137], ["C", 0.0029, 0.8353, 0.0143], ["C", 0.0004, 0.3345, 0.0136], ["Si", 0.1672, 0.6681, 0.0557], ["Si", 0.334, 0.0009, 0.0555], ["Si", 0.1677, 0.1671, 0.0547], ["Si", 0.3326, 0.4995, 0.056], ["Si", 0.5, 0.8335, 0.0562], ["Si", 0.5001, 0.3337, 0.0556], ["Si", 0.6666, 0.6668, 0.0566], ["Si", 0.8335, 0.0002, 0.0562], ["Si", 0.6674, 0.1671, 0.056], ["Si", 0.8338, 0.5, 0.0558], ["Si", 0.0009, 0.8339, 0.056], ["Si", 1.0, 0.3334, 0.0556], ["C", 0.1667, 0.5, 0.0697], ["C", 0.3333, 0.8333, 0.0697], ["C", 0.1667, 1.0, 0.0697], ["C", 0.3333, 0.3333, 0.0697], ["C", 0.5, 0.6667, 0.0697], ["C", 0.5, 0.1667, 0.0697], ["C", 0.6667, 0.5, 0.0697], ["C", 0.8333, 0.8333, 0.0697], ["C", 0.6667, 1.0, 0.0697], ["C", 0.8333, 0.3333, 0.0697], ["C", 0.0, 0.6667, 0.0697], ["C", 0.0, 0.1667, 0.0697], ["Si", 0.1667, 0.5, 0.1116], ["Si", 0.3333, 0.8333, 0.1116], ["Si", 0.1667, 1.0, 0.1116], ["Si", 0.3333, 0.3333, 0.1116], ["Si", 0.5, 0.6667, 0.1116], ["Si", 0.5, 0.1667, 0.1116], ["Si", 0.6667, 0.5, 0.1116], ["Si", 0.8333, 0.8333, 0.1116], ["Si", 0.6667, 1.0, 0.1116], ["Si", 0.8333, 0.3333, 0.1116], ["Si", 0.0, 0.6667, 0.1116], ["Si", 0.0, 0.1667, 0.1116], ["C", 0.1667, 0.6667, 0.1256], ["C", 0.3333, 0.0, 0.1256], ["C", 0.1667, 0.1667, 0.1256], ["C", 0.3333, 0.5, 0.1256], ["C", 0.5, 0.8333, 0.1256], ["C", 0.5, 0.3333, 0.1256], ["C", 0.6667, 0.6667, 0.1256], ["C", 0.8333, 0.0, 0.1256], ["C", 0.6667, 0.1667, 0.1256], ["C", 0.8333, 0.5, 0.1256], ["C", 0.0, 0.8333, 0.1256], ["C", 0.0, 0.3333, 0.1256], ["Si", 0.1667, 0.6667, 0.1675], ["Si", 0.3333, 0.0, 0.1675], ["Si", 0.1667, 0.1667, 0.1675], ["Si", 0.3333, 0.5, 0.1675], ["Si", 0.5, 0.8333, 0.1675], ["Si", 0.5, 0.3333, 0.1675], ["Si", 0.6667, 0.6667, 0.1675], ["Si", 0.8333, 0.0, 0.1675], ["Si", 0.6667, 0.1667, 0.1675], ["Si", 0.8333, 0.5, 0.1675], ["Si", 0.0, 0.8333, 0.1675], ["Si", 0.0, 0.3333, 0.1675], ["C", 1.0, 0.5, 0.1813], ["C", 0.1667, 0.8333, 0.1813], ["C", 0.0, 0.0, 0.1813], ["C", 0.1667, 0.3333, 0.1813], ["C", 0.3333, 0.6667, 0.1813], ["C", 0.3333, 0.1667, 0.1813], ["C", 0.5, 0.5, 0.1813], ["C", 0.6667, 0.8333, 0.1813], ["C", 0.5, 1.0, 0.1813], ["C", 0.6667, 0.3333, 0.1813], ["C", 0.8333, 0.6667, 0.1813], ["C", 0.8333, 0.1667, 0.1813], ["Si", 1.0, 0.5, 0.2233], ["Si", 0.1667, 0.8333, 0.2233], ["Si", 0.0, 0.0, 0.2233], ["Si", 0.1667, 0.3333, 0.2233], ["Si", 0.3333, 0.6667, 0.2233], ["Si", 0.3333, 0.1667, 0.2233], ["Si", 0.5, 0.5, 0.2233], ["Si", 0.6667, 0.8333, 0.2233], ["Si", 0.5, 1.0, 0.2233], ["Si", 0.6667, 0.3333, 0.2233], ["Si", 0.8333, 0.6667, 0.2233], ["Si", 0.8333, 0.1667, 0.2233], ["C", 0.1667, 0.6667, 0.2373], ["C", 0.3333, 0.0, 0.2373], ["C", 0.1667, 0.1667, 0.2373], ["C", 0.3333, 0.5, 0.2373], ["C", 0.5, 0.8333, 0.2373], ["C", 0.5, 0.3333, 0.2373], ["C", 0.6667, 0.6667, 0.2373], ["C", 0.8333, 0.0, 0.2373], ["C", 0.6667, 0.1667, 0.2373], ["C", 0.8333, 0.5, 0.2373], ["C", 0.0, 0.8333, 0.2373], ["C", 0.0, 0.3333, 0.2373], ["H", 0.1667, 0.6667, 0.261], ["H", 0.3333, 0.0, 0.261], ["H", 0.1667, 0.1667, 0.261], ["H", 0.3333, 0.5, 0.261], ["H", 0.5, 0.8333, 0.261], ["H", 0.5, 0.3333, 0.261], ["H", 0.6667, 0.6667, 0.261], ["H", 0.8333, 0.0, 0.261], ["H", 0.6667, 0.1667, 0.261], ["H", 0.8333, 0.5, 0.261], ["H", 0.0, 0.8333, 0.261], ["H", 0.0, 0.3333, 0.261], ["O", 0.0263, 0.5202, 0.9644], ["O", 0.7102, 0.8976, 0.7519], ["O", 0.499, 0.5239, 0.9653], ["O", 0.962, 0.8826, 0.75], ["O", 0.733, 0.7369, 0.7066], ["O", 0.5022, 0.2431, 0.8548], ["O", 0.3365, 0.662, 0.9645], ["Y", 0.6805, 0.4675, 0.8617], ["Ta", 0.0076, 0.3869, 0.866], ["O", 0.6463, 0.3359, 0.6463], ["Y", 0.1969, 0.4918, 0.8034], ["O", 0.7278, 0.2182, 0.7447], ["Ta", 0.3122, 0.7475, 0.7278], ["O", 0.9717, 0.9795, 0.9643], ["O", 0.0617, 0.7371, 0.8079], ["O", 0.3268, 0.3941, 0.7905], ["O", 0.2631, 0.3828, 0.7273], ["O", 0.8265, 0.6042, 0.7552], ["O", 0.3429, 0.0745, 0.7048], ["O", 0.8535, 0.6839, 0.6453], ["O", 0.7228, 0.8965, 0.8506], ["Ta", 0.6022, 0.7306, 0.8264], ["O", 0.0124, 0.0045, 0.8325], ["Y", 0.5049, 0.8522, 0.6687], ["O", 0.3774, 0.1821, 0.9621], ["O", 0.3264, 0.5342, 0.9155], ["O", 0.0967, 0.1043, 0.7032], ["O", 0.8169, 0.9746, 0.9202], ["Ta", 0.5193, 0.1142, 0.7354], ["O", 0.4904, 0.2546, 0.7544], ["Ta", 0.4561, 0.1939, 0.6726], ["O", 0.853, 0.4094, 0.8682], ["O", 0.282, 0.6734, 0.7661], ["O", 0.8286, 0.1466, 0.9638], ["O", 0.2676, 0.9933, 0.8245], ["O", 0.1632, 0.3329, 0.6432], ["O", 0.1543, 0.0739, 0.9192], ["Ta", 0.1838, 0.9184, 0.9207], ["O", 0.6823, 0.8465, 0.6465], ["Ta", 0.7617, 0.0818, 0.7653], ["Ta", 0.3901, 0.0501, 0.8593], ["O", 0.3277, 0.1676, 0.6418], ["O", 0.8232, 0.1627, 0.6445], ["O", 0.6655, 0.1611, 0.9161], ["O", 0.1742, 0.8984, 0.8747], ["O", 0.9736, 0.7925, 0.9152], ["O", 0.4248, 0.7098, 0.8147], ["O", 0.0311, 0.844, 0.6952], ["O", 0.0486, 0.3945, 0.9093], ["O", 0.4998, 0.5184, 0.6445], ["O", 0.4849, 0.0235, 0.6457], ["Ta", 0.7411, 0.7272, 0.7491], ["O", 0.1529, 0.687, 0.7032], ["O", 0.3885, 0.0483, 0.907], ["O", 0.5191, 0.8322, 0.9196], ["Ta", 0.8895, 0.0784, 0.8396], ["O", 0.7715, 0.0756, 0.8067], ["Ta", 0.0468, 0.2319, 0.7225], ["Y", 0.3573, 0.8733, 0.7989], ["O", 0.9708, 0.2, 0.762], ["O", 0.5255, 0.0097, 0.9648], ["O", 0.857, 0.1133, 0.706], ["O", 0.8572, 0.528, 0.6913], ["O", 0.0134, 0.2867, 0.829], ["O", 0.9951, 0.4645, 0.7835], ["O", 0.5399, 0.0126, 0.771], ["Y", 0.8477, 0.3124, 0.6786], ["O", 0.1785, 0.8693, 0.9628], ["O", 0.4614, 0.3561, 0.6904], ["O", 0.4838, 0.9654, 0.8437], ["O", 0.5521, 0.5513, 0.7491], ["O", 0.3987, 0.6672, 0.7042], ["Ta", 0.1675, 0.5574, 0.9342], ["O", 0.7569, 0.4702, 0.8153], ["O", 0.0118, 0.0049, 0.6416], ["O", 0.6648, 0.6764, 0.9161], ["Ta", 0.0229, 0.6873, 0.673], ["O", 0.9975, 0.5132, 0.6456], ["Y", 0.6716, 0.5465, 0.6769], ["O", 0.8253, 0.6801, 0.9663], ["Ta", 0.6639, 0.008, 0.9357], ["O", 0.3368, 0.6635, 0.6455], ["O", 0.2143, 0.1472, 0.754], ["Ta", 0.8388, 0.8114, 0.9363], ["O", 0.9321, 0.1663, 0.8776], ["Ta", 0.9018, 0.5651, 0.7893], ["Y", 0.3035, 0.4633, 0.6761], ["O", 0.1573, 0.3457, 0.9625], ["O", 0.2684, 0.9096, 0.7494], ["Ta", 0.3849, 0.361, 0.755], ["O", 0.1571, 0.5496, 0.8492], ["O", 0.8841, 0.7124, 0.8557], ["O", 0.6684, 0.3286, 0.9645], ["O", 0.6147, 0.2011, 0.6968], ["Ta", 0.1421, 0.9793, 0.7312], ["Y", 0.0293, 0.18, 0.9283], ["Ta", 0.5343, 0.2268, 0.9326], ["O", 0.1859, 0.7178, 0.9169], ["Ta", 0.0514, 0.8509, 0.8404], ["O", 0.572, 0.3751, 0.9094], ["Ta", 0.4957, 0.651, 0.9351], ["Y", 0.8876, 0.9461, 0.6787], ["O", 0.4777, 0.9271, 0.7145], ["O", 0.1571, 0.8154, 0.6432], ["O", 0.0631, 0.3848, 0.6997], ["O", 0.6598, 0.8258, 0.9652], ["O", 0.5577, 0.577, 0.8496], ["O", 0.7171, 0.7337, 0.7947]]}, "structure_after_r2scan": {"lattice_angstrom": [[9.228, 5.328, 0.0], [-9.228, 5.328, 0.0], [0.0, 0.0, 45.109]], "sites_fractional": [["Si", 0.0001, 0.4987, 0.6078], ["Si", 0.1647, 0.83, 0.6066], ["Si", 0.0027, 0.0017, 0.6061], ["Si", 0.1639, 0.3311, 0.6071], ["Si", 0.3313, 0.6625, 0.6083], ["Si", 0.3281, 0.1659, 0.6052], ["Si", 0.4983, 0.5023, 0.6079], ["Si", 0.6728, 0.8366, 0.6087], ["Si", 0.4964, 0.0048, 0.6081], ["Si", 0.6617, 0.3323, 0.6084], ["Si", 0.8378, 0.6704, 0.608], ["Si", 0.8314, 0.1655, 0.6077], ["C", 0.1667, 0.6644, 0.5935], ["C", 0.3302, 0.9987, 0.5932], ["C", 0.1657, 0.1678, 0.592], ["C", 0.3326, 0.4996, 0.5934], ["C", 0.5009, 0.8357, 0.5961], ["C", 0.4983, 0.3347, 0.5938], ["C", 0.6687, 0.6682, 0.5947], ["C", 0.8337, 0.0007, 0.5933], ["C", 0.664, 0.1678, 0.5941], ["C", 0.8315, 0.4994, 0.595], ["C", 0.0006, 0.8328, 0.5928], ["C", 0.9977, 0.3328, 0.5937], ["Si", 0.1667, 0.6656, 0.5518], ["Si", 0.3327, 0.9993, 0.5515], ["Si", 0.1664, 0.167, 0.5511], ["Si", 0.3331, 0.4998, 0.5518], ["Si", 0.5004, 0.834, 0.5527], ["Si", 0.4999, 0.3339, 0.5518], ["Si", 0.6674, 0.6672, 0.5522], ["Si", 0.8331, 0.9999, 0.5518], ["Si", 0.666, 0.1669, 0.5521], ["Si", 0.8327, 0.4995, 0.5523], ["Si", 0.9998, 0.8328, 0.5515], ["Si", 0.9996, 0.3333, 0.552], ["C", 0.1667, 0.5, 0.5379], ["C", 0.3333, 0.8333, 0.5379], ["C", 0.1667, 1.0, 0.5379], ["C", 0.3333, 0.3333, 0.5379], ["C", 0.5, 0.6667, 0.5379], ["C", 0.5, 0.1667, 0.5379], ["C", 0.6667, 0.5, 0.5379], ["C", 0.8333, 0.8333, 0.5379], ["C", 0.6667, 1.0, 0.5379], ["C", 0.8333, 0.3333, 0.5379], ["C", 0.0, 0.6667, 0.5379], ["C", 0.0, 0.1667, 0.5379], ["Si", 0.1667, 0.5, 0.4959], ["Si", 0.3333, 0.8333, 0.4959], ["Si", 0.1667, 1.0, 0.4959], ["Si", 0.3333, 0.3333, 0.4959], ["Si", 0.5, 0.6667, 0.4959], ["Si", 0.5, 0.1667, 0.4959], ["Si", 0.6667, 0.5, 0.4959], ["Si", 0.8333, 0.8333, 0.4959], ["Si", 0.6667, 1.0, 0.4959], ["Si", 0.8333, 0.3333, 0.4959], ["Si", 0.0, 0.6667, 0.4959], ["Si", 0.0, 0.1667, 0.4959], ["C", 0.1667, 0.6667, 0.4819], ["C", 0.3333, 0.0, 0.4819], ["C", 0.1667, 0.1667, 0.4819], ["C", 0.3333, 0.5, 0.4819], ["C", 0.5, 0.8333, 0.4819], ["C", 0.5, 0.3333, 0.4819], ["C", 0.6667, 0.6667, 0.4819], ["C", 0.8333, 0.0, 0.4819], ["C", 0.6667, 0.1667, 0.4819], ["C", 0.8333, 0.5, 0.4819], ["C", 0.0, 0.8333, 0.4819], ["C", 0.0, 0.3333, 0.4819], ["Si", 0.1667, 0.6667, 0.44], ["Si", 0.3333, 0.0, 0.44], ["Si", 0.1667, 0.1667, 0.44], ["Si", 0.3333, 0.5, 0.44], ["Si", 0.5, 0.8333, 0.44], ["Si", 0.5, 0.3333, 0.44], ["Si", 0.6667, 0.6667, 0.44], ["Si", 0.8333, 0.0, 0.44], ["Si", 0.6667, 0.1667, 0.44], ["Si", 0.8333, 0.5, 0.44], ["Si", 0.0, 0.8333, 0.44], ["Si", 0.0, 0.3333, 0.44], ["C", 1.0, 0.5, 0.4262], ["C", 0.1667, 0.8333, 0.4262], ["C", 0.0, 0.0, 0.4262], ["C", 0.1667, 0.3333, 0.4262], ["C", 0.3333, 0.6667, 0.4262], ["C", 0.3333, 0.1667, 0.4262], ["C", 0.5, 0.5, 0.4262], ["C", 0.6667, 0.8333, 0.4262], ["C", 0.5, 1.0, 0.4262], ["C", 0.6667, 0.3333, 0.4262], ["C", 0.8333, 0.6667, 0.4262], ["C", 0.8333, 0.1667, 0.4262], ["Si", 1.0, 0.5, 0.3842], ["Si", 0.1667, 0.8333, 0.3842], ["Si", 0.0, 0.0, 0.3842], ["Si", 0.1667, 0.3333, 0.3842], ["Si", 0.3333, 0.6667, 0.3842], ["Si", 0.3333, 0.1667, 0.3842], ["Si", 0.5, 0.5, 0.3842], ["Si", 0.6667, 0.8333, 0.3842], ["Si", 0.5, 1.0, 0.3842], ["Si", 0.6667, 0.3333, 0.3842], ["Si", 0.8333, 0.6667, 0.3842], ["Si", 0.8333, 0.1667, 0.3842], ["C", 0.1667, 0.6667, 0.3703], ["C", 0.3333, 0.0, 0.3703], ["C", 0.1667, 0.1667, 0.3703], ["C", 0.3333, 0.5, 0.3703], ["C", 0.5, 0.8333, 0.3703], ["C", 0.5, 0.3333, 0.3703], ["C", 0.6667, 0.6667, 0.3703], ["C", 0.8333, 0.0, 0.3703], ["C", 0.6667, 0.1667, 0.3703], ["C", 0.8333, 0.5, 0.3703], ["C", 0.0, 0.8333, 0.3703], ["C", 0.0, 0.3333, 0.3703], ["H", 0.1667, 0.6667, 0.3465], ["H", 0.3333, 0.0, 0.3465], ["H", 0.1667, 0.1667, 0.3465], ["H", 0.3333, 0.5, 0.3465], ["H", 0.5, 0.8333, 0.3465], ["H", 0.5, 0.3333, 0.3465], ["H", 0.6667, 0.6667, 0.3465], ["H", 0.8333, 0.0, 0.3465], ["H", 0.6667, 0.1667, 0.3465], ["H", 0.8333, 0.5, 0.3465], ["H", 0.0, 0.8333, 0.3465], ["H", 0.0, 0.3333, 0.3465], ["Si", 0.0016, 0.5006, 0.0003], ["Si", 0.1686, 0.8381, 0.9989], ["Si", 0.9961, 0.9949, 0.9999], ["Si", 0.1653, 0.3345, 0.9983], ["Si", 0.333, 0.6651, 0.001], ["Si", 0.3407, 0.1687, 0.9977], ["Si", 0.4994, 0.5011, 0.001], ["Si", 0.6659, 0.8302, 0.002], ["Si", 0.5033, 0.0007, 0.0007], ["Si", 0.6684, 0.3326, 0.0001], ["Si", 0.8319, 0.6657, 0.0019], ["Si", 0.8332, 0.1636, 0.9999], ["C", 0.168, 0.6698, 0.0133], ["C", 0.3361, 0.0015, 0.0132], ["C", 0.1682, 0.1658, 0.0109], ["C", 0.3311, 0.4981, 0.0143], ["C", 0.4995, 0.8322, 0.0141], ["C", 0.5018, 0.3347, 0.0134], ["C", 0.6659, 0.6654, 0.0154], ["C", 0.8328, 0.9982, 0.0146], ["C", 0.6688, 0.1668, 0.0142], ["C", 0.8344, 0.4993, 0.0136], ["C", 0.0012, 0.8327, 0.0141], ["C", 0.999, 0.3321, 0.0135], ["Si", 0.1669, 0.6676, 0.0556], ["Si", 0.3337, 0.0004, 0.0554], ["Si", 0.1673, 0.1666, 0.0546], ["Si", 0.3324, 0.4991, 0.0559], ["Si", 0.4996, 0.833, 0.0561], ["Si", 0.5, 0.3332, 0.0555], ["Si", 0.6663, 0.6663, 0.0565], ["Si", 0.8332, 0.9997, 0.0561], ["Si", 0.6673, 0.1668, 0.0559], ["Si", 0.8334, 0.4994, 0.0558], ["Si", 0.0005, 0.8334, 0.0559], ["Si", 0.9996, 0.3328, 0.0555], ["C", 0.1667, 0.5, 0.0697], ["C", 0.3333, 0.8333, 0.0697], ["C", 0.1667, 1.0, 0.0697], ["C", 0.3333, 0.3333, 0.0697], ["C", 0.5, 0.6667, 0.0697], ["C", 0.5, 0.1667, 0.0697], ["C", 0.6667, 0.5, 0.0697], ["C", 0.8333, 0.8333, 0.0697], ["C", 0.6667, 1.0, 0.0697], ["C", 0.8333, 0.3333, 0.0697], ["C", 0.0, 0.6667, 0.0697], ["C", 0.0, 0.1667, 0.0697], ["Si", 0.1667, 0.5, 0.1116], ["Si", 0.3333, 0.8333, 0.1116], ["Si", 0.1667, 1.0, 0.1116], ["Si", 0.3333, 0.3333, 0.1116], ["Si", 0.5, 0.6667, 0.1116], ["Si", 0.5, 0.1667, 0.1116], ["Si", 0.6667, 0.5, 0.1116], ["Si", 0.8333, 0.8333, 0.1116], ["Si", 0.6667, 1.0, 0.1116], ["Si", 0.8333, 0.3333, 0.1116], ["Si", 0.0, 0.6667, 0.1116], ["Si", 0.0, 0.1667, 0.1116], ["C", 0.1667, 0.6667, 0.1256], ["C", 0.3333, 0.0, 0.1256], ["C", 0.1667, 0.1667, 0.1256], ["C", 0.3333, 0.5, 0.1256], ["C", 0.5, 0.8333, 0.1256], ["C", 0.5, 0.3333, 0.1256], ["C", 0.6667, 0.6667, 0.1256], ["C", 0.8333, 0.0, 0.1256], ["C", 0.6667, 0.1667, 0.1256], ["C", 0.8333, 0.5, 0.1256], ["C", 0.0, 0.8333, 0.1256], ["C", 0.0, 0.3333, 0.1256], ["Si", 0.1667, 0.6667, 0.1675], ["Si", 0.3333, 0.0, 0.1675], ["Si", 0.1667, 0.1667, 0.1675], ["Si", 0.3333, 0.5, 0.1675], ["Si", 0.5, 0.8333, 0.1675], ["Si", 0.5, 0.3333, 0.1675], ["Si", 0.6667, 0.6667, 0.1675], ["Si", 0.8333, 0.0, 0.1675], ["Si", 0.6667, 0.1667, 0.1675], ["Si", 0.8333, 0.5, 0.1675], ["Si", 0.0, 0.8333, 0.1675], ["Si", 0.0, 0.3333, 0.1675], ["C", 1.0, 0.5, 0.1813], ["C", 0.1667, 0.8333, 0.1813], ["C", 0.0, 0.0, 0.1813], ["C", 0.1667, 0.3333, 0.1813], ["C", 0.3333, 0.6667, 0.1813], ["C", 0.3333, 0.1667, 0.1813], ["C", 0.5, 0.5, 0.1813], ["C", 0.6667, 0.8333, 0.1813], ["C", 0.5, 1.0, 0.1813], ["C", 0.6667, 0.3333, 0.1813], ["C", 0.8333, 0.6667, 0.1813], ["C", 0.8333, 0.1667, 0.1813], ["Si", 1.0, 0.5, 0.2233], ["Si", 0.1667, 0.8333, 0.2233], ["Si", 0.0, 0.0, 0.2233], ["Si", 0.1667, 0.3333, 0.2233], ["Si", 0.3333, 0.6667, 0.2233], ["Si", 0.3333, 0.1667, 0.2233], ["Si", 0.5, 0.5, 0.2233], ["Si", 0.6667, 0.8333, 0.2233], ["Si", 0.5, 1.0, 0.2233], ["Si", 0.6667, 0.3333, 0.2233], ["Si", 0.8333, 0.6667, 0.2233], ["Si", 0.8333, 0.1667, 0.2233], ["C", 0.1667, 0.6667, 0.2373], ["C", 0.3333, 0.0, 0.2373], ["C", 0.1667, 0.1667, 0.2373], ["C", 0.3333, 0.5, 0.2373], ["C", 0.5, 0.8333, 0.2373], ["C", 0.5, 0.3333, 0.2373], ["C", 0.6667, 0.6667, 0.2373], ["C", 0.8333, 0.0, 0.2373], ["C", 0.6667, 0.1667, 0.2373], ["C", 0.8333, 0.5, 0.2373], ["C", 0.0, 0.8333, 0.2373], ["C", 0.0, 0.3333, 0.2373], ["H", 0.1667, 0.6667, 0.261], ["H", 0.3333, 0.0, 0.261], ["H", 0.1667, 0.1667, 0.261], ["H", 0.3333, 0.5, 0.261], ["H", 0.5, 0.8333, 0.261], ["H", 0.5, 0.3333, 0.261], ["H", 0.6667, 0.6667, 0.261], ["H", 0.8333, 0.0, 0.261], ["H", 0.6667, 0.1667, 0.261], ["H", 0.8333, 0.5, 0.261], ["H", 0.0, 0.8333, 0.261], ["H", 0.0, 0.3333, 0.261], ["O", 0.0192, 0.5107, 0.9641], ["O", 0.7133, 0.8792, 0.7518], ["O", 0.4966, 0.5174, 0.9651], ["O", 0.9617, 0.8625, 0.7498], ["O", 0.7353, 0.7192, 0.7067], ["O", 0.4958, 0.2115, 0.8534], ["O", 0.334, 0.6571, 0.964], ["Y", 0.6743, 0.4347, 0.86], ["Ta", 0.0102, 0.3665, 0.865], ["O", 0.6442, 0.3265, 0.6458], ["Y", 0.1936, 0.4657, 0.8019], ["O", 0.7305, 0.1918, 0.7434], ["Ta", 0.3107, 0.7281, 0.7276], ["O", 0.9714, 0.9748, 0.9638], ["O", 0.0561, 0.7115, 0.8069], ["O", 0.3292, 0.3751, 0.7893], ["O", 0.2637, 0.3607, 0.7263], ["O", 0.8302, 0.5842, 0.7546], ["O", 0.3442, 0.0561, 0.7042], ["O", 0.8525, 0.6775, 0.6454], ["O", 0.7261, 0.8719, 0.8512], ["Ta", 0.6028, 0.7068, 0.8267], ["O", 0.0101, 0.976, 0.8318], ["Y", 0.5038, 0.8401, 0.6682], ["O", 0.3716, 0.1761, 0.9616], ["O", 0.326, 0.5281, 0.915], ["O", 0.0979, 0.0852, 0.7031], ["O", 0.8145, 0.9677, 0.92], ["Ta", 0.523, 0.0959, 0.7348], ["O", 0.4949, 0.237, 0.7532], ["Ta", 0.4549, 0.1767, 0.6719], ["O", 0.8488, 0.3767, 0.8644], ["O", 0.2778, 0.6494, 0.7657], ["O", 0.8282, 0.1427, 0.9635], ["O", 0.2663, 0.9619, 0.8247], ["O", 0.1631, 0.3285, 0.6426], ["O", 0.1514, 0.0614, 0.9174], ["Ta", 0.1781, 0.9042, 0.9207], ["O", 0.6828, 0.841, 0.6458], ["Ta", 0.7605, 0.0591, 0.7666], ["Ta", 0.3873, 0.0198, 0.86], ["O", 0.329, 0.1616, 0.6416], ["O", 0.8215, 0.1612, 0.6433], ["O", 0.6622, 0.1503, 0.9153], ["O", 0.1717, 0.8755, 0.8749], ["O", 0.9667, 0.7837, 0.9141], ["O", 0.4278, 0.6864, 0.8137], ["O", 0.0336, 0.829, 0.695], ["O", 0.0477, 0.3822, 0.9086], ["O", 0.5008, 0.5119, 0.6443], ["O", 0.4843, 0.0147, 0.6453], ["Ta", 0.7446, 0.7079, 0.7487], ["O", 0.1596, 0.6733, 0.7007], ["O", 0.383, 0.0297, 0.9076], ["O", 0.5178, 0.8271, 0.9192], ["Ta", 0.8917, 0.0536, 0.8407], ["O", 0.774, 0.0534, 0.808], ["Ta", 0.0436, 0.211, 0.7215], ["Y", 0.3589, 0.8477, 0.799], ["O", 0.9676, 0.1747, 0.761], ["O", 0.5223, 0.0074, 0.9643], ["O", 0.8598, 0.0955, 0.7032], ["O", 0.8581, 0.5148, 0.6904], ["O", 0.0194, 0.2627, 0.8289], ["O", 0.9876, 0.4361, 0.7825], ["O", 0.5405, 0.993, 0.7712], ["Y", 0.8499, 0.3004, 0.6785], ["O", 0.1742, 0.8613, 0.9626], ["O", 0.4621, 0.3399, 0.69], ["O", 0.4809, 0.9342, 0.8447], ["O", 0.5556, 0.5308, 0.7478], ["O", 0.4013, 0.6521, 0.7038], ["Ta", 0.1613, 0.5419, 0.9349], ["O", 0.7434, 0.4396, 0.8133], ["O", 0.0125, 0.0025, 0.6412], ["O", 0.6613, 0.6704, 0.9161], ["Ta", 0.0245, 0.6735, 0.672], ["O", 0.9982, 0.5055, 0.6446], ["Y", 0.6698, 0.5296, 0.6763], ["O", 0.8237, 0.6732, 0.966], ["Ta", 0.6626, 0.0011, 0.936], ["O", 0.3364, 0.6569, 0.6448], ["O", 0.2189, 0.1273, 0.7536], ["Ta", 0.8352, 0.8036, 0.9364], ["O", 0.943, 0.1494, 0.8779], ["Ta", 0.8962, 0.538, 0.7891], ["Y", 0.3049, 0.4491, 0.6757], ["O", 0.1558, 0.3439, 0.9621], ["O", 0.2671, 0.8851, 0.7482], ["Ta", 0.3866, 0.3414, 0.7539], ["O", 0.1539, 0.53, 0.847], ["O", 0.8814, 0.6816, 0.8545], ["O", 0.6662, 0.3243, 0.9639], ["O", 0.6159, 0.1868, 0.6965], ["Ta", 0.1428, 0.9593, 0.7308], ["Y", 0.03, 0.1693, 0.9288], ["Ta", 0.5299, 0.2135, 0.9334], ["O", 0.1766, 0.7001, 0.9171], ["Ta", 0.0495, 0.8235, 0.8402], ["O", 0.563, 0.353, 0.9079], ["Ta", 0.4921, 0.6451, 0.9353], ["Y", 0.8886, 0.9251, 0.6778], ["O", 0.4778, 0.9084, 0.7146], ["O", 0.155, 0.8084, 0.6427], ["O", 0.0641, 0.3689, 0.6996], ["O", 0.6584, 0.8216, 0.965], ["O", 0.5561, 0.5474, 0.8481], ["O", 0.7144, 0.7111, 0.7945]]}, "definitions": "The barrier for holes is the channel's valence edge less the insulator's, and that for electrons is the insulator's conduction edge less the channel's. By our own rule, the glass's valence edge passes over one filled level for every 20 anions, which in oxides usually puts it 0.2 to 0.7 eV under the highest, and with nitrogen can put it further. Its conduction edge passes over up to as many empty levels that are spread over fewer than ten atoms.", "run_times": ["r²SCAN and HSE06 on the channel's crystal (8 atoms): 8 s on 16 vCPUs (Intel Xeon).", "melt, quench and vibrations of the glass with PET-MAD, 6 runs (96 atoms): 1,650 to 1,811 s each on 4 vCPUs (AMD EPYC).", "r²SCAN relaxation of the glass in the DFT code, 6 runs (96 atoms): 253 to 549 s each on 16 vCPUs (AMD EPYC, Intel Xeon).", "levels of the glass in the DFT code, once with HSE06 and twice with dielectric-dependent PBE0, 6 runs (96 atoms): 205 to 773 s each on 16 vCPUs (AMD EPYC, Intel Xeon).", "melt and quench of the insulator on the channel with PET-MAD, 10 runs (276 atoms): 785 to 1,964 s each on 16 vCPUs (AMD EPYC, Intel Xeon).", "r²SCAN relaxation of the stack in the DFT code, 10 runs (372 atoms): 167 to 410 s each on 16 vCPUs (AMD EPYC, Intel Xeon)."]}